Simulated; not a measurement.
{"material": "amorphous SiO₂/largely crystalline HfO₂ with an oxide layer of 50% Ta and 50% V", "family": "dipole layers between amorphous silica and largely crystalline hafnia", "design": {"dopant": "Ta", "codopant": "V", "share": 50}, "added_cations_1e14_per_cm2": {"Ta": 3.63, "V": 3.63}, "method": "Learned potentials made this structure. NEP89 quenched the two films, and PET-MAD relaxed them, and then, with every mass set to 25 u, melted the middle of the stack at 5000 K, held it at 3200 K for 4.5 ps, cooled it to 1400 K in 9 ps and then to 100 K, and relaxed it. r²SCAN at 500 eV (PAW, Γ point, dipole correction) then relaxed it for up to 12 steps, towards 0.12 eV/Å. Atoms tagged 0 stayed where the potentials put them, and those tagged 2 moved as one body. The undoped stacks' and crystalline oxides' values were calculated beforehand in the DFT code, with the same PAW files. A threshold shift is the vacuum step of a blank, which is the same stack with a layer of HfO₂, less this stack's.", "check_against_measurements": "This method missed its check: for six elements, differences between mean shifts were 0.32 V off, where 0.25 was allowed and predicting no change gives 0.44. That supports a large change's direction, and not its size. The other quantities are unchecked. No measured shift was compared for V.", "limits": "There is no silicon channel, gate metal or fixed charge, and the layer was put at the interface by hand. The potentials have no explicit long-range electrostatics. PET-MAD's energies favour large dipoles more than r²SCAN's do, so it probably exaggerates differences between layers. The slab's free faces can set its gap. The melt's height is fixed by an assumed volume for each oxide, which the added thickness mostly repeats.", "note": "This is one small glass. Its step scatters from glass to glass by 0.6 to 1.2 V, depending on the layer, so only the mean of many is a prediction. A state's shares are as the DFT code divides it among the atoms, and another division would give other shares.", "zero_of_the_shifts": "The blank only adds HfO₂ to HfO₂, which should shift nothing, yet its vacuum step lies 0.26 ± 0.05 V from that of the stack with no layer, for an unknown cause. So the zero of these shifts is unsure by about that much, and those from the blank were mostly more negative than the measured ones.", "threshold_shift_of_all_cells_V": {"mean": -0.324, "standard_error": 0.056, "cells": 124, "mean_from_the_stack_with_no_layer": -0.07}, "left_out_of_the_mean_because": "the gap was under 0.2 eV", "r2SCAN": {"vacuum_step_hafnia_less_silica_eV": -2.167, "slab_gap_eV": 0.038, "highest_filled_state_shares": {"O": 0.94, "Si": 0.06, "Hf": 0.0, "Ta": 0.0, "V": 0.0}, "lowest_empty_state_shares": {"O": 0.26, "Si": 0.02, "Hf": 0.02, "Ta": 0.0, "V": 0.71}, "threshold_shift_V": 0.647, "largest_force_left_eV_per_angstrom": 0.097, "dopants": {"Ta": {"effective_coordination_number": 4.71, "oxygen_bond_angstrom": 1.923, "share_of_its_oxygens_on_Si": 0.05, "share_of_its_oxygens_on_Hf": 0.95}, "V": {"effective_coordination_number": 3.95, "oxygen_bond_angstrom": 1.718, "share_of_its_oxygens_on_Si": 0.33, "share_of_its_oxygens_on_Hf": 0.53}}, "Si_O_Si_bridges": 44, "oxygens_on_one_Si": 8, "O_O_bonds": 0}, "structure_from_the_learned_potentials": {"cell_angstrom": [10.5, 10.5, 30.0], "elements": "O Si O Si O O O Si O O Si Si O O Si Si O Si O Si O O O O O O Si O O Si Si O Si O O O O O O O O O Si O Si Si Si Si O O O O O O O O Si Si O O O O Si Si O O Si O O O O Si O O Hf O Hf O O O O O O O Hf Hf O Hf O O O O O O O O O O O Hf O Hf O O O Hf Hf O Hf O Hf O O O O Hf O O O O O Hf Hf Hf O Hf O Hf O O O O O Hf Hf O Hf Hf Hf O Hf O Hf O Ta O Ta V O V O O O O O O Ta O O V O O O O O O O O O Ta O V", "tags": "1001101011100111000101100011100111001000000110010111100010001011001111101211211111111112221221112222222121112221222121212221111122212112222111221111111111111111111111111111", "positions_angstrom": [[5.028, 1.412, 12.222], [8.084, 5.656, 6.608], [2.458, 1.23, 7.805], [1.572, 1.948, 11.09], [3.711, 5.665, 9.76], [4.621, 7.228, 5.513], [2.329, 2.84, 9.943], [8.967, 0.831, 7.193], [1.91, 7.304, 10.705], [5.571, 7.666, 10.051], [4.697, 4.653, 12.793], [7.81, 8.662, 6.81], [7.625, 8.585, 8.443], [8.61, 6.749, 10.737], [2.743, 5.941, 11.017], [6.362, 8.918, 9.503], [8.011, 5.58, 8.237], [2.859, 3.557, 5.775], [8.404, 7.239, 6.281], [8.639, 6.406, 12.313], [5.014, 1.647, 7.251], [3.197, 1.381, 14.921], [0.266, 2.728, 11.676], [6.356, 9.006, 6.178], [0.539, 3.223, 7.973], [4.599, 8.04, 7.977], [6.067, 2.314, 11.291], [9.534, 4.407, 10.106], [7.078, 6.299, 12.726], [5.016, 5.669, 5.927], [3.93, 6.607, 8.403], [6.977, 9.67, 10.835], [1.247, 7.403, 9.205], [5.337, 5.257, 14.182], [9.648, 1.973, 6.244], [4.716, 5.544, 7.505], [1.276, 0.59, 10.339], [10.43, 6.488, 8.961], [6.643, 5.344, 5.843], [5.637, 10.237, 8.766], [2.336, 6.854, 8.161], [2.965, 3.714, 7.387], [6.07, 1.26, 8.398], [7.583, 1.678, 11.463], [6.293, 6.564, 14.098], [10.417, 3.417, 6.454], [4.815, 8.59, 6.447], [8.869, 7.574, 14.999], [9.85, 0.458, 8.487], [9.518, 10.129, 10.843], [7.476, 6.661, 15.298], [3.463, 3.622, 13.173], [1.476, 4.946, 11.343], [3.967, 4.629, 5.18], [7.546, 1.38, 7.751], [0.984, 8.976, 9.052], [8.091, 0.11, 11.425], [3.644, 0.997, 6.662], [3.87, 9.921, 6.232], [9.304, 4.615, 6.223], [5.76, 3.853, 11.824], [1.226, 3.705, 5.472], [9.057, 5.822, 9.454], [10.484, 4.311, 11.423], [8.76, 9.914, 6.405], [3.258, 1.998, 5.416], [0.133, 10.218, 9.653], [5.379, 7.884, 14.205], [5.826, 2.231, 9.695], [3.81, 5.894, 12.244], [8.466, 9.114, 15.452], [2.073, 2.758, 8.339], [1.626, 2.389, 21.177], [3.352, 9.066, 22.998], [1.772, 0.131, 15.652], [8.495, 5.309, 20.806], [1.6, 7.952, 23.283], [1.618, 7.698, 21.083], [1.666, 5.16, 20.914], [8.626, 5.502, 17.728], [8.665, 1.579, 15.035], [4.621, 9.465, 16.729], [5.243, 4.99, 20.983], [6.704, 6.891, 19.014], [1.611, 8.834, 19.124], [3.424, 6.388, 20.736], [4.865, 4.116, 17.235], [10.351, 0.039, 24.386], [8.599, 4.137, 24.812], [5.098, 4.136, 24.82], [5.996, 1.881, 19.018], [8.602, 1.331, 24.761], [1.602, 9.391, 24.81], [3.306, 2.35, 19.12], [4.809, 2.462, 21.199], [10.404, 4.785, 19.266], [10.35, 9.067, 22.997], [8.599, 9.389, 24.812], [5.1, 6.579, 24.762], [3.352, 5.286, 24.388], [10.347, 1.289, 22.801], [3.352, 0.036, 24.389], [1.597, 6.581, 24.755], [6.748, 4.357, 19.129], [1.596, 1.332, 24.759], [10.365, 1.09, 20.673], [3.276, 1.034, 20.72], [10.109, 7.107, 15.859], [6.85, 0.037, 24.388], [3.353, 3.817, 22.997], [8.598, 2.701, 23.286], [2.807, 9.243, 14.62], [6.846, 3.818, 22.999], [3.352, 1.29, 22.806], [5.101, 9.388, 24.815], [3.47, 5.799, 17.473], [6.845, 6.54, 22.806], [1.746, 4.711, 17.538], [6.848, 9.068, 22.996], [0.502, 1.629, 16.387], [10.35, 6.539, 22.802], [8.599, 7.952, 23.286], [6.849, 5.286, 24.39], [10.454, 6.292, 20.692], [3.071, 7.29, 18.889], [6.714, 5.558, 17.329], [1.855, 9.695, 17.363], [10.497, 5.79, 17.271], [1.603, 4.139, 24.812], [3.351, 6.54, 22.805], [5.104, 1.33, 24.764], [8.505, 0.048, 20.958], [8.601, 6.578, 24.756], [1.677, 3.676, 19.469], [5.508, 0.1, 18.157], [10.351, 3.815, 22.997], [5.1, 7.95, 23.287], [1.602, 2.701, 23.285], [10.351, 5.287, 24.385], [7.128, 3.912, 16.05], [8.75, 3.64, 19.421], [8.617, 7.763, 21.003], [5.099, 2.7, 23.289], [6.849, 1.292, 22.804], [4.029, 8.195, 15.537], [5.882, 1.406, 16.571], [8.512, 9.234, 19.762], [9.587, 2.563, 16.274], [9.584, 5.087, 12.558], [3.777, 1.934, 13.393], [0.176, 10.322, 14.38], [5.174, 7.497, 21.164], [5.349, 2.686, 14.404], [10.078, 4.128, 15.966], [2.671, 6.949, 16.065], [1.618, 10.379, 20.522], [5.044, 3.373, 19.584], [8.228, 10.291, 13.034], [2.422, 1.474, 12.395], [9.015, 10.484, 14.503], [10.146, 9.847, 19.139], [0.219, 7.284, 18.85], [8.86, 2.59, 21.062], [4.178, 10.188, 19.578], [3.58, 4.817, 19.335], [7.157, 9.613, 18.547], [8.656, 2.505, 17.673], [9.169, 7.521, 13.402], [0.137, 2.338, 19.168], [6.717, 6.156, 20.716], [5.151, 6.712, 16.696], [5.725, 2.967, 15.996]]}, "structure_after_r2SCAN": {"cell_angstrom": [10.5, 10.5, 30.0], "elements": "O Si O Si O O O Si O O Si Si O O Si Si O Si O Si O O O O O O Si O O Si Si O Si O O O O O O O O O Si O Si Si Si Si O O O O O O O O Si Si O O O O Si Si O O Si O O O O Si O O Hf O Hf O O O O O O O Hf Hf O Hf O O O O O O O O O O O Hf O Hf O O O Hf Hf O Hf O Hf O O O O Hf O O O O O Hf Hf Hf O Hf O Hf O O O O O Hf Hf O Hf Hf Hf O Hf O Hf O Ta O Ta V O V O O O O O O Ta O O V O O O O O O O O O Ta O V", "tags": "1001101011100111000101100011100111001000000110010111100010001011001111101211211111111112221221112222222121112221222121212221111122212112222111221111111111111111111111111111", "positions_angstrom": [[5.162, 1.311, 12.299], [8.084, 5.656, 6.608], [2.458, 1.23, 7.805], [1.667, 1.901, 11.061], [3.766, 5.698, 9.78], [4.621, 7.228, 5.513], [2.389, 2.832, 9.93], [8.967, 0.831, 7.193], [1.917, 7.262, 10.721], [5.613, 7.703, 10.124], [4.746, 4.544, 12.837], [7.81, 8.662, 6.81], [7.625, 8.585, 8.443], [8.678, 6.665, 10.771], [2.78, 5.907, 11.028], [6.374, 8.928, 9.516], [8.011, 5.58, 8.237], [2.859, 3.557, 5.775], [8.404, 7.239, 6.281], [8.773, 6.266, 12.324], [5.014, 1.647, 7.251], [3.295, 0.993, 14.862], [0.35, 2.648, 11.651], [6.356, 9.006, 6.178], [0.539, 3.223, 7.973], [4.599, 8.04, 7.977], [6.167, 2.239, 11.338], [9.588, 4.348, 10.062], [7.238, 6.127, 12.783], [5.016, 5.669, 5.927], [3.93, 6.607, 8.403], [7.045, 9.724, 10.808], [1.252, 7.4, 9.216], [5.472, 5.078, 14.208], [9.648, 1.973, 6.244], [4.716, 5.544, 7.505], [1.347, 0.57, 10.286], [10.43, 6.488, 8.961], [6.643, 5.344, 5.843], [5.637, 10.237, 8.766], [2.336, 6.854, 8.161], [2.965, 3.714, 7.387], [6.07, 1.26, 8.398], [7.684, 1.643, 11.586], [6.545, 6.288, 14.206], [10.417, 3.417, 6.454], [4.815, 8.59, 6.447], [9.175, 7.225, 15.05], [9.85, 0.458, 8.487], [9.606, 10.137, 10.878], [7.808, 6.271, 15.336], [3.606, 3.464, 13.339], [1.529, 4.884, 11.31], [3.967, 4.629, 5.18], [7.546, 1.38, 7.751], [0.984, 8.976, 9.052], [8.177, 0.069, 11.481], [3.644, 0.997, 6.662], [3.87, 9.921, 6.232], [9.304, 4.615, 6.223], [5.809, 3.758, 11.869], [1.226, 3.705, 5.472], [9.083, 5.777, 9.445], [10.552, 4.218, 11.37], [8.76, 9.914, 6.405], [3.258, 1.998, 5.416], [0.16, 10.228, 9.639], [5.72, 7.65, 14.424], [5.901, 2.177, 9.75], [3.817, 5.751, 12.291], [8.747, 8.76, 15.514], [2.073, 2.758, 8.339], [2.132, 1.884, 21.265], [3.888, 8.526, 23.096], [2.019, -0.331, 15.668], [8.998, 4.806, 20.915], [2.135, 7.412, 23.382], [2.133, 7.19, 21.186], [2.138, 4.659, 20.979], [9.101, 5.222, 17.747], [8.992, 1.191, 15.145], [4.978, 9.026, 16.915], [5.755, 4.458, 21.098], [7.18, 6.44, 19.13], [2.118, 8.375, 19.174], [3.901, 5.919, 20.835], [5.306, 3.605, 17.395], [10.886, -0.501, 24.484], [9.135, 3.597, 24.911], [5.634, 3.596, 24.918], [6.515, 1.456, 19.043], [9.137, 0.791, 24.86], [2.138, 8.851, 24.908], [3.796, 1.902, 19.221], [5.359, 1.935, 21.275], [10.849, 4.33, 19.305], [10.885, 8.526, 23.095], [9.134, 8.848, 24.91], [5.635, 6.039, 24.861], [3.887, 4.746, 24.487], [10.883, 0.749, 22.9], [3.888, -0.504, 24.487], [2.133, 6.04, 24.853], [7.252, 3.928, 19.223], [2.132, 0.792, 24.857], [10.886, 0.572, 20.766], [3.794, 0.562, 20.811], [10.444, 6.726, 15.863], [7.386, -0.503, 24.487], [3.888, 3.277, 23.096], [9.134, 2.161, 23.385], [3.116, 8.771, 14.746], [7.382, 3.278, 23.097], [3.887, 0.75, 22.905], [5.636, 8.847, 24.914], [3.919, 5.317, 17.593], [7.38, 6.0, 22.905], [2.202, 4.234, 17.648], [7.383, 8.528, 23.095], [0.817, 1.17, 16.497], [10.885, 5.999, 22.9], [9.134, 7.412, 23.384], [7.384, 4.746, 24.489], [10.947, 5.813, 20.758], [3.577, 6.841, 19.002], [7.204, 5.133, 17.387], [2.242, 9.25, 17.41], [10.973, 5.4, 17.269], [2.138, 3.598, 24.91], [3.887, 6.0, 22.903], [5.639, 0.79, 24.863], [9.029, -0.469, 21.072], [9.137, 6.038, 24.854], [2.131, 3.2, 19.534], [6.04, -0.343, 18.222], [10.887, 3.275, 23.095], [5.636, 7.41, 23.386], [2.137, 2.161, 23.383], [10.887, 4.746, 24.484], [7.517, 3.524, 16.087], [9.237, 3.151, 19.574], [9.176, 7.263, 21.099], [5.635, 2.159, 23.387], [7.384, 0.752, 22.903], [4.337, 7.794, 15.731], [6.318, 0.901, 16.568], [9.022, 8.734, 19.854], [9.953, 2.157, 16.363], [9.665, 4.92, 12.545], [3.874, 1.754, 13.416], [0.419, 9.918, 14.379], [5.678, 6.974, 21.268], [5.431, 2.442, 14.647], [10.516, 3.711, 16.064], [3.0, 6.505, 16.294], [2.151, 9.884, 20.587], [5.537, 2.906, 19.677], [8.356, 10.104, 13.068], [2.547, 1.412, 12.341], [9.25, 10.12, 14.507], [10.65, 9.379, 19.249], [0.735, 6.825, 18.92], [9.38, 2.076, 21.183], [4.735, 9.766, 19.668], [4.076, 4.368, 19.448], [7.68, 9.18, 18.633], [9.062, 2.122, 17.787], [9.387, 7.311, 13.438], [0.597, 1.854, 19.272], [7.207, 5.642, 20.8], [5.56, 6.231, 16.784], [6.118, 2.518, 16.127]]}, "run_times": ["melt and quench of 2 cells with the learned potential PET-MAD, 64 runs (172 atoms): 1,992 to 7,139 s each on 4 vCPUs (AMD EPYC, Intel Xeon).", "r²SCAN relaxation, 128 runs (172 atoms): 123 to 1,000 s each on 16 vCPUs (AMD EPYC, Intel Xeon).", "HSE06 single point, 4 runs (172 atoms): 624 to 1,039 s each on 16 vCPUs (AMD EPYC, Intel Xeon)."]}